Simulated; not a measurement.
{"film": "amorphous In–Ga–Zn oxide (In:Ga:Zn = 1:4:1)", "defect": "one added H", "method": "Plane-wave PAW DFT in VASP 6.6.1, with the potentials In_d, Ga_d_GW, Zn, O and H, at 450 eV, in a periodic amorphous cell of about 72 metal atoms, made self-consistent at the one k-point (¼, ¼, ¼). Each run begins with a rough one in PBEsol, which in a charged cell gives a BRMIX warning, as it starts from neutral atoms. Every run is a single point at a structure that r²SCAN relaxed in our DFT code, in a cell that a learned potential had quenched. A defect's structure is a minimum from a search about one site. It needn't be the lowest there, nor its charge the stable one. The cell has one defect for about 100 O, and a uniform background cancels any charge. Its O are matched to the perfect film's by the least movement, which also names any vacant site, and a distance from the defect is from the nearest of that site and its H. r²SCAN and LAK are meta-GGAs, and HSE06 is a screened hybrid. A hyperfine coupling, as ESR or ENDOR sees it, is between the cell's one unpaired electron and a nucleus, with the atoms at rest, scalar relativity and no spin–orbit coupling. It has an isotropic (Fermi contact) part and a dipolar one, and its principal values include both. The core's polarisation is included for O, and left out for the metals. The nuclear g-factors are 5.586 for ¹H, −0.758 for ¹⁷O, 1.231 for ¹¹⁵In, 1.344 for ⁶⁹Ga and 0.350 for ⁶⁷Zn, from PySCF's table. An atom's spin is that within its own sphere, so the atoms' spins add up to less than one, and H's small sphere holds only about 37% of a neutral H atom's. The spread is the share of the atoms over which the spin lies, by the participation ratio of their spins' sizes. The pattern's standard deviation is that in field of all the ESR lines together, resolved splittings included, from the couplings of all the cell's In, Ga and H, taken as those isotopes, over all directions, at a g of 2 and in a much greater field. It isn't one line's width, and where one nucleus gives most of it, ESR may see separate lines. In, Ga and Zn count as bonded to O within 2.65, 2.35 and 2.5 Å, and to H within 2.45, 2.2 and 2.25, and H to O within 1.3.", "film's_making": "The film is modelled by 8 cubic, periodic and stoichiometric cells of 174 atoms, with no surface and no hydrogen of their own. A learned potential cooled each from a melt, at 10 K/ps from 1,900 to 700 K, at no pressure. r²SCAN relaxed the cells to zero pressure, though a cube keeps a shear stress of about 1 GPa, and aged them: it put a vacancy (neutral, and +2) or a proton at each O, or a hydride beside each metal atom, relaxed, undid that and relaxed again, and kept any form that was over 0.04 eV lower with no O–O or metal–metal bond. A wider search can still find lower ones. A sputtered or ALD film isn't made so, and its structure may differ.", "known_errors": "Such a form is almost never the stable one, and many sites have none. Of about 2,100, 99% lay over the mean of the two neighbouring charges in HSE06, and a neutral H atom by 1.7 to 3.2 eV. In eight small radicals in r²SCAN, each element's largest principal values were on average within 3% of those of PySCF with all electrons. In another, whose spin lies in a p orbital of O, r²SCAN's isotropic part there was 50% too large, and HSE06's 4%. At a Zn with spin in its d shell, the core's term that is left out can exceed the isotropic coupling. In six defects' cells in r²SCAN, four k-points moved the largest isotropic coupling by at most 3%, though in three the gap closed, so a larger cell, which wasn't tried, might not hold the electron so. LAK's and HSE06's values are at r²SCAN's structure, and would differ at their own. No second code has repeated a film.", "lab_check": "Against the largest principal values at ten nuclei, of interstitial Zn in ZnSe, H in CaF₂, muonium in MgO and the radicals ZnH, GaO and InO, HSE06's median miss was 5%, with eight within 30%, which passes our bars of 15% and three quarters. r²SCAN's was 5%, and LAK's 6%. But the only Ga and In among them, in GaO and InO, were 46 and 68% too small in HSE06, 30 and 44% in r²SCAN, and 10 and 12% in LAK. We found no measured coupling of a vacancy, or in a film.", "series": "Hyperfine couplings: added H atoms in amorphous In–Ga–Zn oxide (In:Ga:Zn = 1:4:1)", "cell": {"name": "cell 5, site 133", "atoms_with_no_defect": "In12 Ga48 Zn12 O102", "side_Å": 12.86, "film's_density_g/cm³": 5.53}, "charge": "0", "hydrogen_is": "H on metal", "electrons": "one fewer than O²⁻, OH⁻, H⁻ and H₂ need, as with a neutral H atom or a hole on O", "spin's_spread": {"r²SCAN": 0.024, "LAK": 0.025, "HSE06": 0.022}, "atom_with_the_most_spin_in_its_sphere": {"r²SCAN": "H 174", "LAK": "H 174", "HSE06": "H 174"}, "nuclei,_which_are_any_H_and_the_atoms_with_the_most_spin_or_contact_density": [{"nucleus": "¹H of atom 174", "neighbours_(and_how_many_O_each_metal_has)": "Zn at 2.04 Å (5 O), Ga at 2.14 Å (5 O); nearest O at 2.18 and 2.36 Å", "spin_in_s,_p_and_d": {"r²SCAN": "0.297 0.001 0.000", "LAK": "0.299 0.001 0.000", "HSE06": "0.308 0.001 0.000"}, "isotropic_coupling_MHz": {"r²SCAN": 1142, "LAK": 1141, "HSE06": 1167}, "principal_values_MHz": {"r²SCAN": [1138, 1144, 1145], "LAK": [1136, 1142, 1144], "HSE06": [1163, 1169, 1169]}}, {"nucleus": "¹⁷O of atom 104", "neighbours_(and_how_many_O_each_metal_has)": "Ga at 1.88 Å (5 O), Ga at 1.89 Å (5 O), Ga at 2.02 Å (5 O); H at 2.18 Å", "from_the_defect_Å": 2.18, "in_the_perfect_film": "Ga at 1.87 Å (5 O), Ga at 1.88 Å (5 O), Ga at 2.02 Å (5 O)", "moved_from_there_Å": 0.11, "spin_in_s,_p_and_d": {"r²SCAN": "0.006 0.109 0.000", "LAK": "0.006 0.122 0.000", "HSE06": "0.006 0.102 0.000"}, "isotropic_coupling_MHz": {"r²SCAN": -48, "LAK": -55, "HSE06": -45}, "principal_values_MHz": {"r²SCAN": [-26, -27, -93], "LAK": [-31, -32, -101], "HSE06": [-24, -25, -87]}}, {"nucleus": "¹⁷O of atom 160", "neighbours_(and_how_many_O_each_metal_has)": "Ga at 1.85 Å (4 O), Ga at 1.87 Å (5 O), Ga at 2.20 Å (5 O)", "from_the_defect_Å": 2.36, "in_the_perfect_film": "Ga at 1.85 Å (4 O), Ga at 1.87 Å (5 O), Ga at 2.16 Å (5 O)", "moved_from_there_Å": 0.04, "spin_in_s,_p_and_d": {"r²SCAN": "0.002 0.052 0.000", "LAK": "0.003 0.055 0.000", "HSE06": "0.002 0.048 0.000"}, "isotropic_coupling_MHz": {"r²SCAN": -17.8, "HSE06": -16.2}, "principal_values_MHz": {"r²SCAN": [-7.2, -7.4, -38.7], "LAK": [-10.9, -11.0, -42.3], "HSE06": [-6.3, -6.5, -35.8]}}, {"nucleus": "⁶⁷Zn of atom 60", "neighbours": "O at 1.89, 1.95, 2.07, 2.21 and 2.43 Å; H at 2.04 Å; nearest metal Ga at 2.81 Å", "from_the_defect_Å": 2.04, "in_the_perfect_film": "O at 1.89, 1.94, 2.04, 2.20 and 2.34 Å; nearest metal Ga at 2.76 Å", "moved_from_there_Å": 0.11, "spin_in_s,_p_and_d": {"r²SCAN": "-0.007 0.003 0.038", "LAK": "-0.007 0.003 0.038", "HSE06": "-0.006 0.005 0.031"}, "isotropic_coupling_MHz": {"r²SCAN": -33.3, "LAK": -32.9, "HSE06": -28.5}, "principal_values_MHz": {"r²SCAN": [-24.2, -33.4, -42.4], "LAK": [-23.7, -33.0, -42.2], "HSE06": [-19.8, -29.3, -36.5]}}, {"nucleus": "⁶⁹Ga of atom 29", "neighbours": "O at 1.87, 1.88, 1.89, 1.99 and 2.12 Å; nearest metal Zn at 2.88 Å", "from_the_defect_Å": 2.62, "in_the_perfect_film": "O at 1.87, 1.88, 1.89, 1.99 and 2.13 Å; nearest metal Zn at 2.91 Å", "moved_from_there_Å": 0.01, "spin_in_s,_p_and_d": {"r²SCAN": "-0.002 -0.003 0.000", "LAK": "-0.002 -0.003 -0.001", "HSE06": "-0.002 -0.003 0.000"}, "isotropic_coupling_MHz": {"r²SCAN": -30.1, "LAK": -31.4, "HSE06": -29.6}, "principal_values_MHz": {"r²SCAN": [-29.6, -29.8, -31.1], "LAK": [-30.6, -31.0, -32.6], "HSE06": [-29.0, -29.2, -30.5]}}, {"nucleus": "⁶⁹Ga of atom 48", "neighbours": "O at 1.89, 1.89, 1.92, 2.01 and 2.02 Å; H at 2.14 Å; nearest metal Ga at 2.91 Å", "from_the_defect_Å": 2.14, "in_the_perfect_film": "O at 1.87, 1.88, 1.91, 2.01 and 2.01 Å; nearest metal Ga at 2.91 Å", "moved_from_there_Å": 0.01, "spin_in_s,_p_and_d": {"r²SCAN": "-0.005 -0.005 0.007", "LAK": "-0.005 -0.006 0.006", "HSE06": "-0.005 -0.004 0.007"}, "isotropic_coupling_MHz": {"r²SCAN": -97, "LAK": -95, "HSE06": -100}, "principal_values_MHz": {"r²SCAN": [-90, -99, -100], "LAK": [-89, -98, -99], "HSE06": [-93, -103, -104]}}, {"nucleus": "⁶⁹Ga of atom 36", "neighbours": "O at 1.90, 1.93, 1.93, 1.98 and 2.02 Å; nearest metal Ga at 2.97 Å", "from_the_defect_Å": 3.43, "in_the_perfect_film": "O at 1.91, 1.93, 1.93, 1.99 and 2.02 Å; nearest metal Ga at 2.96 Å", "moved_from_there_Å": 0.02, "spin_in_s,_p_and_d": {"r²SCAN": "-0.001 -0.001 0.000", "LAK": "-0.001 -0.001 0.000", "HSE06": "-0.001 -0.001 0.000"}, "isotropic_coupling_MHz": {"r²SCAN": -15.1, "LAK": -19.0, "HSE06": -13.8}, "principal_values_MHz": {"r²SCAN": [-14.5, -15.2, -15.6], "LAK": [-18.5, -19.1, -19.4], "HSE06": [-13.1, -13.9, -14.3]}}], "ESR_pattern's_standard_deviation_mT": {"whole": {"r²SCAN": 20.8, "LAK": 20.8, "HSE06": 21.3}, "without_the_nucleus_that_adds_most": {"r²SCAN": 4.2, "LAK": 4.2, "HSE06": 4.3}}, "run_times": ["r²SCAN single point with spin, and hyperfine couplings, in VASP (175 atoms): 2,890 s on 16 vCPUs (AMD EPYC).", "LAK single point with spin, and hyperfine couplings, in VASP (175 atoms): 2,808 s on 16 vCPUs (AMD EPYC).", "HSE06 single point with spin, and hyperfine couplings, in VASP (175 atoms): 4,253 s on 32 vCPUs (AMD EPYC)."]}